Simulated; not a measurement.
{"formula": "KCoOsP2", "space_group": "I-4m2", "property": "band gap", "method": {"name": "HSE06, without phonons or spin–orbit coupling, but for the values that name the coupling", "program": "dft", "known_error": "In our tests HSE06 closed several narrow gaps, of up to 0.3 eV, and an optical one of 0.75 eV. A zero can also be false where the real crystal has a lower symmetry."}, "structure": {"cell": {"a": 3.808, "c": 13.231}, "sites": [["K", "2a", 0, 0, 0], ["Co", "2c", 0, 0.5, 0.25], ["Os", "2d", 0, 0.5, 0.75], ["P", "4e", 0, 0, 0.343]], "relaxed_in": "r²SCAN", "starting_structure": "a calculated one from the Alexandria database"}, "values": {"band_gap_eV": 0.0, "band_gap_with_spin_orbit_eV": 0.0}, "ground_state": {"method": "r²SCAN", "program": "dft", "energy_above_hull_meV_per_atom": 0, "band_gap_eV": 0.0, "band_gap_with_spin_orbit_eV": 0.0, "magnetic_order": "none"}, "notes_on_the_results": {"notes": ["When HSE06 is made self-consistent with spin–orbit coupling, there is still no gap."]}, "run_times": {"this_property": ["HSE06 single point with band energies (5 atoms, 147 k-points, bands at 3 k-points): 13 s on 16 vCPUs (Intel Xeon).", "r²SCAN+SOC single point with band energies (5 atoms, 288 k-points, with a search for the band edges over many further k-points): 9 s on 16 vCPUs (Intel Xeon).", "HSE06+SOC single point with band energies (5 atoms, 147 k-points, bands at 3 k-points): 2.5 min on 16 vCPUs (Intel Xeon).", "Together these used 46 vCPU-minutes."]}}